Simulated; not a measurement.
{"formula": "In3CrO6", "space_group": "R-3", "property": "dielectric response", "method": {"name": "r²SCAN+U (U = 1 eV on Cr) finite displacements for the vibrations and the Born charges, by forces and Berry phases, and HSE06 perturbation theory for the electronic permittivity, at 0 K, in its magnetic order", "program": "dft", "known_error": "In our tests of this method on magnetic insulators in which HSE06 gave a value, most of them with a U, the electronic permittivity was typically 5% from the measured one (12 crystals, whose mean errors reached 10%), and the static one typically 7% (15, many measured at room temperature, whose mean errors reached 21%)."}, "notes": ["Perturbation theory here doesn't take r²SCAN with spin, so the electronic permittivity is HSE06's, on the same structure.", "The indices and the reflectance, at normal incidence, hold well below the gap and above the vibrations, and the polarisability is by Clausius and Mossotti's relation. A single permittivity is a mean over directions, and the single index and the reflectance follow from the mean electronic permittivity. The principal indices are listed lowest first, and the birefringence is their spread.", "Tensors have x along a and y in the plane of a and b, and a Born tensor is that of the atom at its site's listed position, with a row for each direction of the field. An element's sites are numbered in the structure's order.", "The listed frequencies are harmonic, at Γ and transverse, with each degenerate set given once. Stability away from Γ wasn't calculated.", "The remaining notes are on the crystal's structure and ground state.", "In our tests on oxides, the gap in r²SCAN with a U missed measured ones by 0.5 eV on average, and was about as often too wide as too narrow.", "r²SCAN+U can choose the wrong magnetic order, or give one to a crystal that really has none."], "caution": "The crystal's structure or ground state is in some doubt; see the notes after the results.", "structure": {"cell": {"a": 8.954, "c": 10.575}, "sites": [["In", "18f", 0.0421, 0.2667, 0.2069], ["Cr", "3a", 0, 0, 0], ["Cr", "3b", 0, 0, 0.5], ["O", "18f", 0.0245, 0.2046, 0.4031], ["O", "18f", 0.0269, 0.185, 0.8823]], "relaxed_in": "r²SCAN+U (U = 1 eV on Cr)", "starting_structure": "a calculated one from the Alexandria database"}, "values": {"static_permittivity": 10.5, "electronic_permittivity": 4.22, "ionic_permittivity": 6.27, "refractive_index": 2.05, "principal_refractive_indices": [2.032, 2.064, 2.064], "birefringence": 0.032, "reflectance_below_the_gap": 0.119, "electronic_polarisability_Å3_per_formula_unit": 15.1, "static_permittivity_tensor": [[10.9, 0, 0], [0, 10.9, 0], [0, 0, 9.72]], "electronic_permittivity_tensor": [[4.26, 0, 0], [0, 4.26, 0], [0, 0, 4.13]], "born_charges_e": [{"site": "In", "mean": 3.34, "tensor": [[3.42, 0, 0.05], [0.05, 3.39, 0.04], [-0.05, -0.03, 3.21]]}, {"site": "Cr1", "mean": 3.11, "tensor": [[2.85, -0.04, 0], [0.04, 2.85, 0], [0, 0, 3.63]]}, {"site": "Cr2", "mean": 3.09, "tensor": [[3.5, 0.14, 0], [-0.14, 3.5, 0], [0, 0, 2.27]]}, {"site": "O1", "mean": -2.19, "tensor": [[-1.89, 0.12, -0.1], [0.12, -2.29, 0.43], [-0.04, 0.43, -2.38]]}, {"site": "O2", "mean": -2.19, "tensor": [[-2.21, 0.18, -0.24], [0.18, -2.53, 0.5], [-0.19, 0.44, -1.82]]}], "infrared_active_frequencies_cm-1": [111, 116, 159, 175, 261, 268, 286, 287, 336, 348, 386, 394, 412, 416, 457, 477, 524, 526, 589, 589], "permittivity_that_each_adds": [0.02, 0.04, 0.02, 0.07, 0.26, 0.97, 0.6, 0.37, 0.01, 0.0, 0.43, 0.2, 0.0, 1.58, 0.68, 0.52, 0.13, 0.15, 0.09, 0.11], "other_optical_frequencies_cm-1": [135, 140, 150, 178, 211, 238, 292, 315, 329, 372, 416, 433, 459, 509, 563, 608, 642, 668], "highest_polar_longitudinal_frequency_cm-1": 669}, "ground_state": {"method": "r²SCAN+U", "program": "dft", "energy_above_hull_meV_per_atom": 13, "magnetic_order": "ferrimagnetic", "kind_of_order_is_decided_in_this_method": false}, "notes_on_the_results": {"notes": ["Of the 6.27 that the ions add to the mean permittivity, 1.58 comes from the vibration at 416 cm⁻¹ (kinetic energy 59% O and 38% Cr), 0.97 from that at 268 cm⁻¹ (37% O, 36% Cr and 27% In) and 0.68 from that at 457 cm⁻¹ (68% O and 29% Cr). The lowest vibration that adds 0.1 or more is at 261 cm⁻¹ (74% Cr, 16% In and 11% O), and adds 0.26. The polar vibrations' mean frequency, weighted by what each adds and taken over inverse squares, is 345 cm⁻¹. That leaves out those under 175 cm⁻¹, which together add only 0.08.", "The lowest optical vibration's kinetic energy is 85% In and 11% O, and the highest one's 99% O.", "The structure's symmetry forbids piezoelectricity.", "For comparison, the crystal was relaxed again and calculated wholly in PBEsol, with a U of 2.8 eV on Cr. Its volume there is the same. Its gap on the k-mesh is then 1.46 eV. That gives a mean electronic permittivity of 5.10 and a static one of 11.4, with the lowest vibration at 107 cm⁻¹. That relaxation, and any run in PBEsol with phonons or Berry phases, count in this record's times, but not in its values.", "The remaining notes are on the crystal's structure and ground state.", "The magnetic order is undecided, since the lowest states are too close to rank with confidence. Its opposed Cr moments are equal, as in an antiferromagnet, and it counts as ferrimagnetic only because no symmetry relates their sites."]}, "run_times": {"this_property": ["r²SCAN+U finite-difference Γ-point phonons with their ground state (20 atoms, 54 k-points, spin-polarised): 2.3 min on 16 vCPUs (AMD EPYC).", "r²SCAN+U single point with Berry-phase polarisation, 21 runs (20 atoms, 5×5×5 k-mesh, spin-polarised): 12 to 56 s each on 16 vCPUs, summing to 12 min.", "HSE06 single point (20 atoms, 3×3×3 k-mesh, spin-polarised): 26 s on 16 vCPUs (AMD EPYC).", "HSE06 DFPT permittivity and Born charges with their ground state (20 atoms, 3×3×3 k-mesh, further k-points of its own for the field's response, spin-polarised): 3.5 min on 32 vCPUs (AMD EPYC).", "PBEsol+U single point (20 atoms, 54 k-points, spin-polarised): 12 s on 4 vCPUs (AMD EPYC).", "PBEsol+U single point (20 atoms, 196 k-points, spin-polarised): 14 s on 16 vCPUs (AMD EPYC).", "PBEsol+U relaxation (20 atoms, 54 k-points, spin-polarised, 4 steps): 9 s on 16 vCPUs (AMD EPYC).", "PBEsol+U single point with band energies, 2 runs (20 atoms, 196 k-points, spin-polarised): 12 s (bands at 6 k-points) and 21 s (bands at 62 k-points) on 16 vCPUs (AMD EPYC).", "PBEsol+U DFPT Γ-point phonons, permittivity and Born charges with their ground state (20 atoms, 54 k-points, further k-points of its own for the field's response, spin-polarised): 98 s on 16 vCPUs (AMD EPYC).", "Together these used 6.6 vCPU-hours."]}}